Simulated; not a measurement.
{"material": "amorphous Si₈₀B₂₀ oxynitride with 72% N", "family": "silicate glasses and oxynitrides", "design": {"base": "Si", "second": "B", "second_percent": 20, "third": null, "third_percent": 0, "fourth": null, "fourth_percent": 0, "nitrogen": 72}, "nominal_atomic_percent": {"B": 8.34, "N": 41.96, "O": 16.32, "Si": 33.37}, "method": "The learned potential PET-MAD-S 1.6 cooled 6 melts of about 102 atoms (starting temperature 4000 to 4300 K) at 110 to 120 K/ps, with its pressure corrected to DFT's, to 45% of their starting temperature, and then to 300 K in a few ps. r²SCAN+rVV10 then relaxed each glass's atoms and volume at 0 K. Springs kept the hot anions from pairing. So fast a quench leaves more disorder than a real glass has, and the composition may really crystallise or unmix. VASP then calculated the cells in r²SCAN+rVV10 at one k-point, without spin. A cell counts as relaxed if no force is over 0.15 eV/Å. A learned potential proposes how the ions follow a strain or a field, and directions in which it slides are pinned. That can leave one cell's modulus a fifth too high. The moduli are Voigt's averages, an upper bound. Neighbours are counted within 1.32 times the cation's usual distance to its three nearest anions, and their means are over the cations. The mean bond length averages each kind of bond's median. The formation energy is from the elements' crystals and molecules, whose runs had their own cutoff and k-meshes, with no correction. The electrons' responses are plain r²SCAN's. The spectrum is of independent electrons on a finer mesh, with the empty bands raised by HSE06's shift. Tauc's line is fitted where α is 30,000 to 200,000 per cm, and no gap is given where it ends well below the cells' lowest transitions. The index is at 633 nm, from ε∞ in a finite field, with that spectrum's dispersion.", "check_against_measurements": {"summary": "Against measurements on dense films and bulk glasses of oxides and oxynitrides, this method's mean error, and its root-mean-square error in a change, were: density 1% low and 5% (45 cases); Young's modulus 18% low and 21% (29 cases); index 1% high and 3% (34 cases); dielectric constant κ 3% low and 37% (76 cases); Tauc gap 13% low and 23% (31 cases, and 1 with no value). Over amorphous materials of all sorts, they were 1% high and 2% for 50 bond lengths, and 1% high and 13% for 53 coordination numbers. No formation energy or thermal conductivity was compared.", "properties": {"density": {"bar": "met", "least_change_taken_as_resolved": "12%"}, "Young's modulus": {"bar": "missed, with an error in a change of 21% (23% among films), against a bar of 11% and 64% for predicting no change", "least_change_taken_as_resolved": "26%"}, "refractive index": {"bar": "missed, with an error in a change of 4.1% among films, against a bar of 3.5% and 19% for predicting no change", "least_change_taken_as_resolved": "7%"}, "dielectric constant κ": {"bar": "missed, with an error in a change of 37% (45% among films), against a bar of 15% and 90% for predicting no change", "least_change_taken_as_resolved": "45%"}, "Tauc gap": {"bar": "missed, with an error in a change of 23%, against a bar of 9% and 39% for predicting no change", "least_change_taken_as_resolved": "26%"}, "mean bond length": {"bar": "missed, with an error in a change of 2.7% among films, against a bar of 2% and 22% for predicting no change", "least_change_taken_as_resolved": "4%"}, "mean coordination number": {"bar": "missed, with an error in a change of 13% (15% among films), against a bar of 10% and 69% for predicting no change", "least_change_taken_as_resolved": "17%"}}}, "density_g_per_cm3": {"mean": 2.783, "standard_error": 0.03, "cells": 6}, "youngs_modulus_gpa": {"mean": 192.481, "standard_error": 6.767, "cells": 6}, "refractive_index": {"mean": 1.883, "standard_error": 0.014, "cells": 4}, "static_dielectric_constant": {"mean": 6.903, "standard_error": 0.237, "cells": 4}, "tauc_gap_ev": {"mean": 4.487, "standard_error": 0.228, "cells": 4}, "mean_coordination": {"mean": 3.807, "standard_error": 0.012, "cells": 6}, "mean_bond_length_angstrom": {"mean": 1.671, "standard_error": 0.001, "cells": 6}, "formation_energy_ev_per_atom": {"mean": -1.474, "standard_error": 0.011, "cells": 6}, "reuss_lower_bound_on_youngs_modulus_gpa": 180.723, "neighbours": {"B": {"N": {"number": 2.686, "median_distance_angstrom": 1.461}, "O": {"number": 0.333, "median_distance_angstrom": 1.38}}, "N": {"B": {"number": 0.537, "median_distance_angstrom": 1.461}, "Si": {"number": 2.439, "median_distance_angstrom": 1.736}}, "O": {"B": {"number": 0.17, "median_distance_angstrom": 1.38}, "Si": {"number": 1.91, "median_distance_angstrom": 1.639}}, "Si": {"N": {"number": 3.064, "median_distance_angstrom": 1.736}, "O": {"number": 0.941, "median_distance_angstrom": 1.639}}}, "spectrum": {"note": "Near and below the gap it includes the defect states that so fast a quench leaves.", "photon_energy_ev": [3.5, 4.0, 4.5, 5.0, 5.5, 6.0, 6.5, 7.0, 7.5], "epsilon_2": [0.0, 0.012, 0.046, 0.159, 0.29, 0.658, 0.982, 1.344, 1.769]}, "notes_on_the_results": {"remarks": ["HSE06's highest filled and lowest empty levels at Γ, which may be a defect's, lie 4.92, 4.29, 3.87, 4.00 eV apart in the cells. It puts the six levels on each side of the gap 0.93 eV further apart, on average, than r²SCAN does.", "Tauc's line is fitted to the cells' mean r²SCAN spectrum of independent electrons, raised by that much, where α is 30,000 to 200,000 cm⁻¹. α first reaches 10,000 cm⁻¹ at 4.95 eV and 100,000 cm⁻¹ at 6.10 eV.", "The cells' own indices are 1.848, 1.907, 1.873, 1.904, and those cells' mean density is 2.788 g/cm³."]}, "run_times": ["melt and quench on the learned potential PET-MAD-S 1.6 (with VASP's single points, to correct its pressure), 6 runs (98 to 103 atoms): 6,531 to 7,453 s each on 4 vCPUs (AMD EPYC).", "r²SCAN+rVV10 relaxation in VASP, 6 runs (98 to 103 atoms): 173 to 989 s each on 16 vCPUs (AMD EPYC, Intel Xeon).", "r²SCAN response to a field in VASP, 4 runs (98 to 103 atoms): 628 to 1,285 s each on 16 vCPUs (AMD EPYC).", "r²SCAN+rVV10 force constants in VASP, 4 runs (98 to 103 atoms): 352 to 701 s each on 16 vCPUs (AMD EPYC, Intel Xeon).", "r²SCAN+rVV10 elastic constants in VASP, 6 runs (98 to 103 atoms): 517 to 2,594 s each on 16 vCPUs (AMD EPYC, Intel Xeon).", "HSE06 levels in VASP, 4 runs (98 to 103 atoms): 84 to 173 s each on 16 vCPUs (AMD EPYC, Intel Xeon).", "r²SCAN optical spectrum in VASP, 4 runs (98 to 103 atoms): 356 to 730 s each on 16 vCPUs (AMD EPYC, Intel Xeon)."]}